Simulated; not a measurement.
{"formula": "Ca2Cu2As3", "space_group": "Cmcm", "property": "relaxed structure and formation energy", "method": {"name": "r²SCAN", "program": "dft", "known_error": "On compounds other than oxides and halides in our tests, it missed measured formation enthalpies by 0.06 eV per atom and volumes by 1.6% on average. Its competing phases and elements may have used any of our builds. Put on one zero, their energies agreed within 0.13 meV per atom in nine of ten, but about one magnetic run in fifty ended in another state."}, "notes": ["A learned potential took the relaxation's first steps, and DFT finished it. No distortion of lower symmetry was looked for, except any that an order of spins or orbitals brings, so the crystal may be unstable against one.", "The hull is built from a list of measured and predicted phases of these elements, in the same method. Most of those were relaxed by a learned potential and then loosely by DFT, which in a few left the potential's cell as it was.", "In our tests the cohesive energies of 22 transition metals missed by 0.4 eV per atom on average, and a compound carries its elements' errors in proportion.", "The states at the Fermi level are averaged over about 0.1 eV.", "A label such as Ca1 counts that element's sites, in the structure's order.", "The formation energy is relative to fcc Ca, fcc Cu and black As (not its usual form).", "Our list of phases has no other structure of this formula, so none was compared."], "structure": {"cell": {"a": 4.17, "b": 20.712, "c": 6.436}, "sites": [["Ca", "4c", 0, 0.0297, 0.25], ["Ca", "4c", 0, 0.8358, 0.25], ["Cu", "8f", 0, 0.3037, 0.558], ["As", "4c", 0, 0.2266, 0.25], ["As", "8f", 0, 0.4173, 0.056]], "relaxed_in": "r²SCAN", "before_relaxation": {"source": "a calculated one from the Alexandria database", "space_group": "Cmcm", "cell": {"a": 4.204, "b": 20.755, "c": 6.513}, "sites": [["Ca", "4c", 0, 0.0297, 0.25], ["Ca", "4c", 0, 0.8367, 0.25], ["Cu", "8f", 0, 0.3038, 0.557], ["As", "4c", 0, 0.2262, 0.25], ["As", "8f", 0, 0.4185, 0.0545]]}}, "values": {"formation_energy_eV_per_atom": -0.707, "energy_above_hull_meV_per_atom": 105, "cohesive_energy_eV_per_atom": 3.65, "band_gap_eV": 0.0, "states_at_fermi_level_per_eV_per_atom": 0.32, "unenhanced_sommerfeld_coefficient_mJ_per_K2_per_mol_of_atoms": 0.75, "density_g_per_cm3": 5.16, "volume_Å3_per_atom": 19.85, "magnetic_order": "none", "dimensions_of_bonding": 3, "is_polar": false, "nearest_neighbours_Å": {"Cu–As": 2.46, "Ca–Cu": 2.95, "Ca–As": 2.96}, "neighbours": {"Ca1": "8 As (4 at 3.07 and 4 at 3.37 Å) [distorted CaAs₈ cube]", "Ca2": "6 Cu (4 at 2.95 and 2 at 3.14 Å) and 6 As (4 at 2.96 and 2 at 3.08 Å) [2 more As at 3.47 Å]", "Cu": "4 As (1 at 2.46, 2 at 2.50 and 1 at 2.55 Å), 1 Cu at 2.47 Å and 3 Ca (2 at 2.95 and 1 at 3.14 Å) [CuAs₄ tetrahedron, angles 103 to 113°; 2 more Cu at 3.14 Å]", "As1": "6 Cu (4 at 2.50 and 2 at 2.55 Å) and 2 Ca at 3.08 Å", "As2": "1 Cu at 2.46 Å, 1 As at 2.50 Å (Cu–As–As 107°) and 6 Ca (2 at 2.96, 2 at 3.07 and 2 at 3.37 Å)"}, "shortest_distances_of_other_pairs_Å": {"Ca–Ca": 3.44}, "lowest_mixture_of_other_formulas": [{"formula": "CaCuAs", "space_group": "P6_3/mmc", "share_of_atoms": 0.536, "formation_energy_eV_per_atom": -0.946, "structure_is_from": "the Materials Project"}, {"formula": "Ca2Cu3As4", "space_group": "C222", "share_of_atoms": 0.321, "formation_energy_eV_per_atom": -0.649, "structure_is_from": "our own calculations"}, {"formula": "CaAs3", "space_group": "P-1", "share_of_atoms": 0.143, "formation_energy_eV_per_atom": -0.675, "structure_is_from": "the Materials Project"}], "energy_above_that_mixture_meV_per_atom": 105}, "notes_on_the_results": {"notes": ["Through its 8 As, Ca1 shares faces with 5 Ca, edges with 8 Ca, and corners with 4 Ca and 8 Cu. Through its 6 As, Ca2 shares faces with 3 Ca, edges with 4 Ca and 6 Cu, and corners with 4 Ca (Ca–As–Ca 162°) and 4 Cu. Through its 4 As, Cu shares edges with 3 Ca and 3 Cu, and corners with 6 Ca and 9 Cu (Cu–As–Cu 102 to 151°).", "No moments survive from a start with parallel spins."]}, "run_times": {"relaxation_and_ground_state": ["The learned potential PET-MAD, first guess at the structure, which DFT may not use (14 atoms): 12 s on 4 vCPUs (AMD EPYC).", "r²SCAN single point, 3 runs (14 atoms): from 23 s (120 k-points, light settings) to 44 s (120 k-points, spin-polarised, light settings) on 4 vCPUs (Intel Xeon), summing to 98 s.", "r²SCAN single point (14 atoms, 336 k-points): 19 s on 16 vCPUs (Intel Xeon).", "r²SCAN relaxation, 2 runs (14 atoms): 22 s (162 k-points, 5 steps) and 50 s (336 k-points, 6 steps) on 16 vCPUs (Intel Xeon).", "r²SCAN single point with band energies (14 atoms, 200 k-points, bands at 175 k-points): 46 s on 16 vCPUs (Intel Xeon).", "Together these used 44 vCPU-minutes."]}}